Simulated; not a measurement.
{"formula": "Cr4PuSe8", "space_group": "R-3m", "property": "relaxed structure and formation energy", "method": {"name": "r²SCAN", "program": "dft", "known_error": "On compounds of Pa to Cm in our tests, with or without rVV10, it missed over 50 measured formation enthalpies by 0.07 to 0.08 eV per atom and 147 volumes by 2.2% on average."}, "notes": ["A learned potential took the relaxation's first steps, and DFT finished it. No distortion of lower symmetry was looked for, except any that an order of spins or orbitals brings, so the crystal may be unstable against one.", "The values with spin–orbit coupling rest on a further run, with no atom moved and the spins started along c. All the others leave it out. With Pa to Cm we haven't tested the coupling's effect on the formation energy against measurement, and it can differ much between functionals and between programs.", "The hull is built from a list of measured and predicted phases of these elements, in the same method. Most of those were relaxed by a learned potential and then loosely by DFT, which in a few left the potential's cell as it was.", "In our tests the cohesive energies of 22 transition metals missed by 0.4 eV per atom on average, and a compound carries its elements' errors in proportion.", "In our tests the cohesive energies of Th to Cm missed by up to 1 eV per atom.", "The density takes Pu's mass number as 244.", "A label such as Cr1 counts that element's sites, in the structure's order.", "Our list of phases has no other structure of this formula, so none was compared.", "A partly filled 5f shell has several states in r²SCAN, and a calculation can end in one that is up to 0.1 eV per atom above the lowest, with another gap and another ranking of the magnetic orders.", "The moments on plutonium are the spins alone, without the orbital moment, which opposes the spin and is usually as large or larger. The real moments on plutonium, and their order, may be quite different, or they may vanish. With five 5f electrons plutonium's real moment is about 1 μB at most, and with six it is zero, so a larger spin here doesn't mean a larger real moment.", "Plutonium has no stable isotope, so this crystal is radioactive.", "Without a U, r²SCAN can turn an insulating sulfide or selenide with moments into a metal, as r²SCAN did GaV₄S₈ in our tests, though most such metals had no gap in HSE06 either.", "r²SCAN can give a metal moments that are too large, or that the real one lacks, and can choose the wrong order."], "caution": "Some of these results are doubtful; see the notes after them.", "values": {"formation_energy_eV_per_atom": -0.987, "energy_above_hull_meV_per_atom": 37, "cohesive_energy_eV_per_atom": 3.86, "band_gap_eV": 0.0, "states_at_fermi_level_per_eV_per_atom": 0.66, "unenhanced_sommerfeld_coefficient_mJ_per_K2_per_mol_of_atoms": 1.57, "density_g_per_cm3": 5.99, "volume_Å3_per_atom": 23.12, "magnetic_order": "ferromagnetic", "kind_of_order_is_decided_in_this_method": false, "net_moment_μB_per_formula_unit": 16.0, "formation_energy_with_spin_orbit_eV_per_atom": -0.987, "band_gap_with_spin_orbit_eV": 0.0, "states_at_fermi_level_with_spin_orbit_per_eV_per_atom": 0.56, "dimensions_of_bonding": 3, "is_polar": false, "nearest_neighbours_Å": {"Cr–Se": 2.51, "Pu–Se": 2.82}, "neighbours": {"Cr1": "6 Se at 2.51 Å [CrSe₆ octahedron]", "Cr2": "6 Se (2 at 2.54 and 4 at 2.56 Å) [CrSe₆ octahedron, angles 85 to 95°]", "Pu": "6 Se at 2.82 Å [PuSe₆ octahedron, angles 84 to 96°]", "Se1": "3 Cr at 2.54 Å", "Se2": "3 Cr (1 at 2.51 and 2 at 2.56 Å) and 1 Pu at 2.82 Å"}, "shortest_distances_of_other_pairs_Å": {"Cr–Cr": 3.69, "Cr–Pu": 3.83}, "lowest_mixture_of_other_formulas": [{"formula": "Cr2Se3", "space_group": "R-3", "share_of_atoms": 0.769, "formation_energy_eV_per_atom": -0.834, "structure_is_from": "the Materials Project"}, {"formula": "PuSe2", "space_group": "P2_1/c", "share_of_atoms": 0.231, "formation_energy_eV_per_atom": -1.661, "structure_is_by_analogy": true}], "energy_above_that_mixture_meV_per_atom": 37}, "structure": {"cell": {"a": 7.375, "c": 19.138}, "sites": [["Cr", "3a", 0, 0, 0], ["Cr", "9e", 0.5, 0, 0], ["Pu", "3b", 0, 0, 0.5], ["Se", "6c", 0, 0, 0.2607], ["Se", "18h", 0.1633, 0.8367, 0.0726]], "relaxed_in": "r²SCAN", "before_relaxation": {"source": "a calculated one from the Alexandria database", "space_group": "R-3m", "cell": {"a": 7.367, "c": 19.335}, "sites": [["Cr", "3a", 0, 0, 0], ["Cr", "9e", 0.5, 0, 0], ["Pu", "3b", 0, 0, 0.5], ["Se", "6c", 0, 0, 0.2618], ["Se", "18h", 0.1641, 0.8359, 0.0721]]}}, "notes_on_the_results": {"notes": ["The states at the Fermi level are averaged over about 0.1 eV. Its bands overlap so little that this average may be what gives it most of them, so they and the Sommerfeld coefficient are only rough.", "Through its 6 Se, Cr1 shares edges with 6 Cr, and corners with 6 Pu. Through its 6 Se, Cr2 shares edges with 6 Cr and 2 Pu. Through its 6 Se, Pu shares edges with 6 Cr, and corners with 6 Cr.", "The search of magnetic orders also led to another form, with space group R-3m and 23.48 Å³ per atom, which is 5 meV per atom lower, and which the energy above the hull doesn't count. That form is ferromagnetic, with moments of up to 4.76 μB within atomic spheres.", "The formation energy is relative to antiferromagnetic bcc Cr, distorted δ-Pu (not its usual form, antiferromagnetic in r²SCAN, unlike the real metal) and trigonal Se.", "The magnetic order is undecided, since the lowest states are too close to rank with confidence.", "Any gap is under 0.05 eV, as the valence and conduction bands touch or nearly do. They are at most 0.01 eV apart. r²SCAN puts the filled 5f levels of plutonium too high and the empty ones too low, which can close a gap, and then makes its magnetic order unreliable."]}, "run_times": {"relaxation_and_ground_state": ["The learned potential PET-OMat, first guess at the structure, which DFT may not use (13 atoms): 12 s on 4 vCPUs (AMD EPYC).", "r²SCAN single point, 6 runs (13 atoms, spin-polarised): from 94 s (50 k-points) to 2.8 min (5×5×5 k-mesh, light settings) on 4 vCPUs (Intel Xeon), summing to 15 min.", "r²SCAN single point, 11 runs (spin-polarised): from 57 s (13 atoms, 5×5×5 k-mesh, light settings) to 17 min (26 atoms, 200 k-points) on 16 vCPUs (Intel Xeon), summing to 50 min.", "r²SCAN relaxation, 2 runs (spin-polarised): 2.4 min (13 atoms, 5×5×5 k-mesh, 7 steps) and 34 min (26 atoms, 72 k-points, 11 steps) on 16 vCPUs (Intel Xeon).", "r²SCAN relaxation (26 atoms, 64 k-points, spin-polarised, 7 steps): 35 min on 32 vCPUs (Intel Xeon).", "r²SCAN relaxation, with its SCF unconverged (26 atoms, 64 k-points, spin-polarised): 11 min on 16 vCPUs (Intel Xeon).", "r²SCAN single point with band energies, 2 runs (13 atoms, 400 k-points, spin-polarised): 88 s (bands at 102 k-points) and 95 s (bands at 3 k-points) on 16 vCPUs (Intel Xeon).", "r²SCAN single point with density of states (13 atoms, 4×4×4 k-mesh, 8×8×8 k-mesh for the density of states, spin-polarised): 45 s on 16 vCPUs (Intel Xeon).", "r²SCAN+SOC single point with density of states (13 atoms, 4×4×4 k-mesh, 8×8×8 k-mesh for the density of states): 4.4 min on 16 vCPUs (Intel Xeon).", "Together these used 48 vCPU-hours."]}}